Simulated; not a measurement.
{"formula": "NaCeSn2Cl8", "space_group": "P-1", "property": "orbital make-up of the electronic states", "method": {"name": "r²SCAN+U (U = 1 eV on Ce), with Löwdin's projections of the states", "program": "dft", "known_error": "We haven't tested it with a U on an f shell, and without a U another choice of orbitals often changes a share by 10 to 60% of itself, and typically moves a centre by 0.1 eV, or by 0.3 for an early metal's d and 0.7 for a metal's p."}, "notes": ["The DFT code projects the states on free atoms' orbitals, made orthogonal by Löwdin's method, and our own script averages over energy, so counts and shares are approximate.", "A shell's centre is the mean energy of the middle 80% of its filled states, over all its element's atoms, and its marks are the means around their 10% and 90% points. Its count includes its share of the bonds, so a formally empty shell has one too.", "Energies are from the valence-band top, and states are counted down to −12 eV, or −17 for Ce 5d, Sn 5s, Sn 5p and Cl 3p. A shell may have gaps between its marks, so its centre is a mean and needn't be a level. Weight in a distant band can pull a mark far out, and the centre too.", "The U lowers the filled states of the shell that it acts on and raises the empty ones, so these figures depend on its size.", "The shares of the highest filled and the lowest empty state are means over any states that are degenerate with them. Those within 0.3 eV can differ, since a flatter band nearby can outweigh that state.", "The rest of the states lies in shells that aren't named, such as most elements' outer s, or in no orbital, as between the atoms. Most metals' empty p shells aren't projected on, so their neighbours' counts and shares take in part of that weight.", "The d shell of Ce is wide enough to take in part of the neighbours' states, so its weight in the filled states can be too high.", "These states are calculated without spin–orbit coupling, which would split Ce 4f and Sn 5p.", "The remaining notes are on the crystal's structure and ground state.", "In our tests on UO₂, CeO₂ and CeF₃, the gap in r²SCAN+U was about 1 to 3 eV too narrow (against the measured gaps in Chen and Kaltsoyannis, J. Phys. Chem. C 126, 11426, 2022; Lukens et al., Chemical Science, 2023; and Itoh et al., Journal of Luminescence, 2009).", "r²SCAN+U can choose the wrong magnetic order, or give one to a crystal that really has none."], "caution": "The crystal's structure or ground state is in some doubt; see the notes after the results.", "structure": {"cell": {"a": 6.248, "b": 6.667, "c": 8.771, "alpha": 90.06, "beta": 88.71, "gamma": 89.62}, "sites": [["Na", "1a", 0, 0, 0], ["Ce", "1b", 0, 0, 0.5], ["Sn", "2i", 0.4875, 0.5026, 0.7619], ["Cl", "2i", 0.2071, 0.8132, 0.253], ["Cl", "2i", 0.2575, 0.8771, 0.738], ["Cl", "2i", 0.2517, 0.338, 0.4597], ["Cl", "2i", 0.2757, 0.333, 0.04]], "relaxed_in": "r²SCAN+U (U = 1 eV on Ce)", "starting_structure": "a calculated one from the Alexandria database"}, "values": {"filled_shells": {"Ce 5d": {"electrons_per_atom": 1.5, "centre_eV": null, "lower_mark_eV": null, "upper_mark_eV": -2.3}, "Ce 4f": {"electrons_per_atom": 1.2, "centre_eV": -0.14, "lower_mark_eV": -2.2, "upper_mark_eV": 0.0}, "Sn 5s": {"electrons_per_atom": 1.9, "centre_eV": -4.83, "lower_mark_eV": -7.8, "upper_mark_eV": -0.8}, "Sn 5p": {"electrons_per_atom": 1.3, "centre_eV": null, "lower_mark_eV": null, "upper_mark_eV": -2.1}, "Cl 3p": {"electrons_per_atom": 5.5, "centre_eV": -2.87, "lower_mark_eV": -4.2, "upper_mark_eV": -1.9}}, "shares_within_0.3_eV_of_the_valence_band_top_percent": {"Ce 4f": 100}, "shares_within_0.3_eV_of_the_conduction_band_bottom_percent": {"Ce 4f": 95, "Cl 3p": 2, "Sn 5p": 1, "the rest": 1}, "shares_of_the_highest_filled_state_percent": {"Ce 4f": 100}, "shares_of_the_lowest_empty_state_percent": {"Ce 4f": 95, "Cl 3p": 2, "Sn 5p": 2, "the rest": 1}, "other_spins_edge_below_the_valence_band_top_eV": 0.59, "other_spins_edge_above_the_conduction_band_bottom_eV": 0.8, "top_and_bottom_have_opposite_spins": false}, "ground_state": {"method": "r²SCAN+U", "program": "dft", "energy_above_hull_meV_per_atom": 51, "magnetic_order": "ferromagnetic", "kind_of_order_is_decided_in_this_method": false}, "notes_on_the_results": {"notes": ["Part of Ce 5d lies far down, among the s bands, which pull its lower mark down to −15.1 eV, and can pull its centre too, which comes out at −4.96 eV, so neither is given as a value.", "Part of Sn 5p lies far down, among the s bands, which pull its lower mark down to −15.1 eV, and can pull its centre too, which comes out at −5.14 eV, so neither is given as a value.", "The remaining notes are on the crystal's structure and ground state.", "The magnetic order is undecided, since the lowest states are too close to rank with confidence.", "The electrons with a U may settle in several states, and this is the lowest that a search found in this cell."]}, "run_times": {"this_property": ["r²SCAN+U single point with density of states (12 atoms, 48 k-points, 567-point k-mesh for the density of states, spin-polarised): 1.9 min on 16 vCPUs (Intel Xeon)."]}}